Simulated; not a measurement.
{"material": "amorphous Ti₀.₇Sc₀.₃O₁.₅₉N₀.₁₈ on monolayer MoS₂", "family": "amorphous insulators on monolayer channels", "design": {"channel": "MoS2", "host": "Ti", "guest": "Sc", "share": 0.3, "nitrogen": 0.1}, "what": "one periodic stack of amorphous Ti₀.₇Sc₀.₃O₁.₅₉N₀.₁₈ and monolayer MoS₂, with two interfaces", "formula": "Mo12Sc13Ti30H8N9O70S24", "method": "A stack is periodic, with one perfect trigonal prismatic sheet of 12 formula units between the two faces of a film of the insulator. The film was melted and quenched alone by the learned potential PET-MAD, with every mass set to 25 u, and four hydrogens on each face, which extra anions balance (two H₂O in an oxide). Restraints kept it within 21 Å, the anions apart, and each hydrogen on an anion near its face. That potential, with D3's dispersion, laid the sheet on the film and set the stack's height. Then r²SCAN+rVV10 relaxed its atoms for up to about eight steps at Γ, and r²SCAN at one other k-point lined up the sheet and the film's middle by the potentials at their atoms. The insulator's edges are medians over 6 cells of the glass alone, which PET-MAD quenched and r²SCAN relaxed. They are from PBE0 with 1/ε∞ of exact exchange, in one snapshot of PET-MAD's zero-point and 300 K vibrations. The sheet is cut from the 2H crystal, as r²SCAN+rVV10 relaxes that. Its edges are the free sheet's in HSE06, each moved as spin–orbit coupling moves r²SCAN's. The code is our DFT code, but for the crystal, the spin–orbit shifts and the glass's ε∞, which are VASP's.", "check_against_measurements": {"summary": "This method failed its check, against 20 barriers for holes by photoemission on MoS₂ and WS₂ of one or more layers. A change of insulator was 1.31 eV off (root mean square), where 0.5 was allowed and predicting no change gives 1.28. The values were 1.0 eV off, and the worst, one each of TiO₂ and ZnO, 2.5 eV. Three changes of channel on silica were 0.95 eV off, against 0.57. Six conduction edges by internal photoemission were from 0.4 eV too low to 1.4 eV too high. These figures are from before hydrogen was tethered to the anions in the melt. The channel's gap, which the barrier for electrons subtracts, is unchecked, as are the density, the permittivity and the bonds.", "properties": {}}, "caveats": ["The barriers rest on the dipoles of the film's faces, which the potential and the assumed amount of hydrogen set, and the standard errors leave that out. The potential feels no long-range field, and nothing keeps a film unpolarised. So a stack's barriers are for the film's middle, between faces whose own can differ by 2 eV. An insulator that is grown on a sheet may meet it quite differently, and its screening of the sheet's gap isn't included.", "A stack has a gap if r²SCAN gives it over 0.3 eV at its one k-point. The others are averaged in, and the mean is unsound if they are the majority.", "By our own rule, a cell is partly crystallised if its cations' strongest Bragg peak is over half a perfect crystal's. Glassy ones have 0.15 to 0.4 of it, and some lie between.", "The hybrid's gaps of these glasses can miss those of real films by about 2 eV either way. Silica's is 9.9 eV against a measured 8.9 (Afanas'ev and Stesmans, 2000).", "The quick quench leaves defects in some films, such as molecules of water, or silicon with under four anions."], "against_photoemission": "This very pair wasn't compared. In the check's TiO₂ on monolayer MoS₂, the barrier for holes is within 0.1 eV of one group's measured value. In the check's TiO₂ on multilayer MoS₂, the barrier for holes is 2.49 eV above one group's measured value. Those two groups' measurements conflict by about 2.5 eV, once the calculated change with thickness is allowed for. Nitrogen moves the valence edge, and this design may miss by another amount.", "this_stack": {"electron_barrier_ev": 0.828, "hole_barrier_ev": 1.186, "r2scan_gap_at_one_k_point_ev": 2.109}, "mean_of_all_stacks": {"electron_barrier_ev": 0.881, "hole_barrier_ev": 1.134, "percent_with_a_gap": 100.0}, "partly_crystallised": false, "strongest_bragg_peak_of_the_cations": 0.182, "closest_pair_across_without_hydrogen": {"atoms": "S–O", "angstrom": 2.89}, "hydrogens_on_no_anion": 0, "oxygens_with_two_or_more_hydrogens": 0, "quench_ps": 14.7, "structure_from_learned_potential": {"lattice_angstrom": [[11.0, 0.0, 0.0], [-5.5, 9.526, 0.0], [0.0, 0.0, 22.745]], "sites_fractional": [["Mo", 0.1726, 0.6504, 0.0623], ["S", 0.8386, 0.3162, 0.9944], ["S", 0.8392, 0.3166, 0.131], ["Mo", 0.3399, 0.9832, 0.062], ["S", 0.006, 0.6491, 0.9935], ["S", 0.0063, 0.6509, 0.1305], ["Mo", 0.1735, 0.15, 0.0617], ["S", 0.8376, 0.8162, 0.9939], ["S", 0.8384, 0.8153, 0.129], ["Mo", 0.3396, 0.4844, 0.0624], ["S", 0.0044, 0.1495, 0.9946], ["S", 0.0075, 0.1494, 0.1301], ["Mo", 0.5055, 0.8168, 0.0629], ["S", 0.1721, 0.4833, 0.9941], ["S", 0.1725, 0.4843, 0.1308], ["Mo", 0.5067, 0.3167, 0.0625], ["S", 0.1736, 0.9837, 0.9933], ["S", 0.1718, 0.9818, 0.1292], ["Mo", 0.6707, 0.6485, 0.0623], ["S", 0.3415, 0.3179, 0.9944], ["S", 0.34, 0.3183, 0.1301], ["Mo", 0.8379, 0.9832, 0.0625], ["S", 0.5062, 0.6508, 0.9946], ["S", 0.5055, 0.6501, 0.1312], ["Mo", 0.6718, 0.1499, 0.063], ["S", 0.3394, 0.8165, 0.9939], ["S", 0.3383, 0.8169, 0.1308], ["Mo", 0.839, 0.4834, 0.0626], ["S", 0.5066, 0.1502, 0.9941], ["S", 0.505, 0.1498, 0.1311], ["Mo", 0.0061, 0.8157, 0.0612], ["S", 0.6725, 0.4833, 0.9939], ["S", 0.672, 0.4837, 0.1309], ["Mo", 0.0057, 0.3169, 0.0627], ["S", 0.6716, 0.9839, 0.9944], ["S", 0.6724, 0.984, 0.1314], ["O", 0.1179, 0.3308, 0.6879], ["O", 0.6828, 0.0326, 0.5999], ["Ti", 0.144, 0.7158, 0.6024], ["O", 0.192, 0.9421, 0.456], ["Sc", 0.1692, 0.4655, 0.5058], ["Ti", 0.652, 0.6449, 0.709], ["O", 0.9557, 0.998, 0.808], ["O", 0.9864, 0.2579, 0.8076], ["Sc", 0.8401, 0.0816, 0.5295], ["O", 0.4492, 0.9982, 0.525], ["Sc", 0.0841, 0.1842, 0.4338], ["N", 0.7428, 0.2197, 0.5086], ["Ti", 0.8212, 0.1504, 0.3183], ["O", 0.6424, 0.9391, 0.484], ["O", 0.743, 0.9484, 0.3303], ["Ti", 0.2773, 0.2456, 0.5806], ["O", 0.9955, 0.2734, 0.4864], ["N", 0.8415, 0.1083, 0.7182], ["O", 0.1777, 0.1638, 0.5083], ["O", 0.7321, 0.3936, 0.8022], ["O", 0.2338, 0.8997, 0.7355], ["O", 0.4971, 0.595, 0.6596], ["O", 0.0521, 0.538, 0.4482], ["Ti", 0.4156, 0.8066, 0.5016], ["Ti", 0.6273, 0.9026, 0.4028], ["O", 0.6947, 0.171, 0.2818], ["O", 0.3607, 0.6172, 0.3573], ["O", 0.2314, 0.2246, 0.7613], ["O", 0.0423, 0.6627, 0.7869], ["O", 0.7788, 0.4211, 0.6019], ["Ti", 0.4842, 0.9709, 0.6113], ["O", 0.6031, 0.4989, 0.5844], ["Ti", 0.8239, 0.8011, 0.4588], ["O", 0.393, 0.6298, 0.4841], ["O", 0.1709, 0.0567, 0.6154], ["Sc", 0.8087, 0.2416, 0.7741], ["O", 0.8212, 0.4647, 0.2546], ["Sc", 0.704, 0.9326, 0.6762], ["O", 0.9252, 0.8984, 0.2585], ["Ti", 0.4635, 0.9936, 0.7622], ["Ti", 0.0509, 0.1006, 0.2699], ["O", 0.1341, 0.6337, 0.6757], ["Sc", 0.518, 0.099, 0.3304], ["Ti", 0.9808, 0.9147, 0.6302], ["Sc", 0.3323, 0.4327, 0.7075], ["O", 0.217, 0.3427, 0.3013], ["Ti", 0.0981, 0.7267, 0.4531], ["O", 0.4274, 0.8965, 0.2972], ["O", 0.4178, 0.2334, 0.5454], ["O", 0.7424, 0.418, 0.3742], ["O", 0.5099, 0.4801, 0.4742], ["O", 0.7239, 0.7259, 0.5249], ["Ti", 0.2084, 0.7161, 0.752], ["O", 0.7519, 0.4568, 0.4814], ["O", 0.9175, 0.2684, 0.607], ["Ti", 0.6853, 0.4513, 0.3039], ["N", 0.656, 0.7374, 0.4039], ["O", 0.938, 0.1736, 0.2576], ["O", 0.4644, 0.7879, 0.5777], ["Ti", 0.4646, 0.5621, 0.413], ["O", 0.4481, 0.2925, 0.8484], ["O", 0.9904, 0.7464, 0.6029], ["Ti", 0.259, 0.1842, 0.8388], ["O", 0.2911, 0.5828, 0.7505], ["O", 0.6918, 0.1128, 0.3934], ["N", 0.3799, 0.2975, 0.6564], ["O", 0.9433, 0.7225, 0.4831], ["Ti", 0.1519, 0.9696, 0.3745], ["O", 0.515, 0.941, 0.6916], ["Ti", 0.4498, 0.6969, 0.7939], ["O", 0.5033, 0.4419, 0.3666], ["O", 0.0982, 0.5261, 0.5802], ["O", 0.6243, 0.0892, 0.7995], ["O", 0.5258, 0.2798, 0.2901], ["O", 0.7114, 0.6332, 0.2941], ["O", 0.2638, 0.1742, 0.408], ["O", 0.2269, 0.4027, 0.4213], ["Ti", 0.7431, 0.2441, 0.5899], ["O", 0.9141, 0.0034, 0.5915], ["Ti", 0.5683, 0.3563, 0.6342], ["O", 0.5591, 0.172, 0.6262], ["O", 0.1896, 0.0013, 0.8401], ["N", 0.5021, 0.1948, 0.4327], ["Ti", 0.1714, 0.4399, 0.3475], ["O", 0.6178, 0.7799, 0.7498], ["Ti", 0.3195, 0.1245, 0.4785], ["N", 0.3783, 0.8185, 0.8012], ["Ti", 0.6001, 0.3939, 0.4345], ["N", 0.058, 0.0718, 0.3468], ["O", 0.9682, 0.3109, 0.3643], ["O", 0.3027, 0.0416, 0.3276], ["Sc", 0.3418, 0.2553, 0.3233], ["O", 0.4966, 0.4941, 0.7673], ["N", 0.6712, 0.4663, 0.7029], ["O", 0.2202, 0.7442, 0.5153], ["Sc", 0.4975, 0.5983, 0.5626], ["O", 0.9034, 0.4079, 0.7134], ["Ti", 0.8405, 0.5313, 0.7481], ["Ti", 0.5863, 0.0956, 0.4674], ["O", 0.1691, 0.2634, 0.8811], ["Ti", 0.3176, 0.7664, 0.3456], ["O", 0.901, 0.9911, 0.4619], ["O", 0.0395, 0.9855, 0.7099], ["O", 0.1562, 0.7806, 0.3747], ["O", 0.1529, 0.5859, 0.3055], ["O", 0.927, 0.8121, 0.3799], ["O", 0.4548, 0.1688, 0.7459], ["Sc", 0.0391, 0.8623, 0.783], ["O", 0.836, 0.6957, 0.7605], ["Sc", 0.871, 0.3581, 0.4372], ["N", 0.442, 0.8662, 0.4135], ["Ti", 0.0308, 0.4166, 0.6539], ["O", 0.291, 0.8847, 0.6203], ["O", 0.4452, 0.6205, 0.866], ["Sc", 0.2655, 0.0984, 0.6972], ["O", 0.291, 0.4222, 0.5656], ["Ti", 0.5463, 0.3503, 0.7781], ["Sc", 0.8007, 0.5885, 0.5512], ["Ti", 0.0059, 0.1425, 0.7454], ["O", 0.7793, 0.7919, 0.6605], ["Ti", 0.7949, 0.8006, 0.3294], ["O", 0.2371, 0.1609, 0.2409], ["H", 0.2592, 0.0908, 0.2279], ["H", 0.8889, 0.8559, 0.2201], ["H", 0.8104, 0.3759, 0.2415], ["H", 0.0627, 0.5761, 0.2962], ["H", 0.0508, 0.2723, 0.841], ["H", 0.9054, 0.001, 0.8421], ["H", 0.228, 0.3589, 0.8945], ["H", 0.4845, 0.5594, 0.8672]]}, "structure_after_r2scan": {"lattice_angstrom": [[11.0, 0.0, 0.0], [-5.5, 9.526, 0.0], [0.0, 0.0, 22.745]], "sites_fractional": [["Mo", 0.195, 0.5965, 0.061], ["S", 0.8622, 0.2624, 0.9911], ["S", 0.8603, 0.2629, 0.1286], ["Mo", 0.3619, 0.9289, 0.0601], ["S", 0.0294, 0.5966, 0.9915], ["S", 0.0272, 0.5952, 0.1292], ["Mo", 0.1949, 0.0953, 0.0598], ["S", 0.8618, 0.762, 0.9913], ["S", 0.8598, 0.76, 0.1281], ["Mo", 0.3614, 0.4289, 0.0597], ["S", 0.0267, 0.0948, 0.9918], ["S", 0.0273, 0.0943, 0.1285], ["Mo", 0.5278, 0.7618, 0.06], ["S", 0.1939, 0.4311, 0.9928], ["S", 0.1953, 0.4288, 0.1294], ["Mo", 0.5286, 0.2617, 0.058], ["S", 0.1949, 0.9283, 0.9914], ["S", 0.1957, 0.9295, 0.129], ["Mo", 0.6937, 0.5941, 0.0595], ["S", 0.3599, 0.2614, 0.9905], ["S", 0.3651, 0.2633, 0.1268], ["Mo", 0.8602, 0.928, 0.0601], ["S", 0.5281, 0.5954, 0.9912], ["S", 0.5278, 0.5947, 0.1286], ["Mo", 0.6948, 0.0955, 0.0597], ["S", 0.361, 0.7618, 0.9916], ["S", 0.3625, 0.7631, 0.1293], ["Mo", 0.8615, 0.4293, 0.0596], ["S", 0.5279, 0.0935, 0.9903], ["S", 0.5288, 0.0969, 0.1282], ["Mo", 0.0286, 0.7622, 0.0603], ["S", 0.6958, 0.4294, 0.99], ["S", 0.6927, 0.4268, 0.1275], ["Mo", 0.0277, 0.2625, 0.0605], ["S", 0.6943, 0.9281, 0.9911], ["S", 0.694, 0.9289, 0.1289], ["O", 0.114, 0.3486, 0.688], ["O", 0.6793, 0.0483, 0.6028], ["Ti", 0.1362, 0.7306, 0.6042], ["O", 0.1845, 0.9612, 0.4558], ["Sc", 0.1657, 0.4776, 0.5083], ["Ti", 0.6512, 0.6629, 0.7126], ["O", 0.9558, 0.0168, 0.8106], ["O", 0.9843, 0.2753, 0.8083], ["Sc", 0.8341, 0.0969, 0.5305], ["O", 0.4466, 0.0121, 0.528], ["Sc", 0.0707, 0.2022, 0.4299], ["N", 0.7334, 0.2313, 0.509], ["Ti", 0.818, 0.1619, 0.3186], ["O", 0.6352, 0.9527, 0.4838], ["O", 0.7359, 0.9615, 0.3318], ["Ti", 0.269, 0.2578, 0.5814], ["O", 0.9872, 0.2904, 0.4861], ["N", 0.8383, 0.1242, 0.7199], ["O", 0.1688, 0.1876, 0.5073], ["O", 0.7281, 0.4115, 0.8038], ["O", 0.2287, 0.9162, 0.7372], ["O", 0.498, 0.6129, 0.6598], ["O", 0.0478, 0.5551, 0.4485], ["Ti", 0.4069, 0.82, 0.5036], ["Ti", 0.6135, 0.9148, 0.4033], ["O", 0.6979, 0.1955, 0.2834], ["O", 0.3539, 0.6384, 0.3598], ["O", 0.2292, 0.2427, 0.7614], ["O", 0.0379, 0.6803, 0.7887], ["O", 0.7828, 0.4404, 0.6015], ["Ti", 0.4796, 0.9853, 0.6122], ["O", 0.5982, 0.5101, 0.5834], ["Ti", 0.8168, 0.818, 0.4592], ["O", 0.3852, 0.643, 0.4874], ["O", 0.165, 0.0728, 0.6171], ["Sc", 0.8042, 0.255, 0.7764], ["O", 0.8291, 0.4832, 0.2547], ["Sc", 0.693, 0.9474, 0.6803], ["O", 0.9022, 0.8936, 0.2574], ["Ti", 0.4588, 0.011, 0.7657], ["Ti", 0.0308, 0.0934, 0.2641], ["O", 0.1179, 0.6473, 0.6776], ["Sc", 0.517, 0.1234, 0.3304], ["Ti", 0.9721, 0.9284, 0.6311], ["Sc", 0.3305, 0.4526, 0.7062], ["O", 0.2212, 0.374, 0.3026], ["Ti", 0.093, 0.7442, 0.454], ["O", 0.4327, 0.9186, 0.3022], ["O", 0.405, 0.2422, 0.5449], ["O", 0.7317, 0.424, 0.3729], ["O", 0.5028, 0.4926, 0.4751], ["O", 0.7165, 0.7402, 0.5253], ["Ti", 0.2027, 0.7337, 0.7525], ["O", 0.7455, 0.4707, 0.4802], ["O", 0.9128, 0.2815, 0.6063], ["Ti", 0.6841, 0.4621, 0.3013], ["N", 0.6467, 0.751, 0.4046], ["O", 0.9317, 0.1813, 0.256], ["O", 0.4611, 0.8046, 0.5806], ["Ti", 0.4501, 0.5689, 0.415], ["O", 0.4453, 0.3143, 0.8483], ["O", 0.9826, 0.7625, 0.6033], ["Ti", 0.2561, 0.2033, 0.8387], ["O", 0.2887, 0.6036, 0.7484], ["O", 0.6788, 0.1227, 0.3932], ["N", 0.3764, 0.3128, 0.657], ["O", 0.9365, 0.7375, 0.483], ["Ti", 0.1452, 0.9865, 0.3734], ["O", 0.5088, 0.9613, 0.6943], ["Ti", 0.4395, 0.7094, 0.7964], ["O", 0.4875, 0.4525, 0.3682], ["O", 0.0977, 0.5428, 0.5822], ["O", 0.6192, 0.1062, 0.8032], ["O", 0.5176, 0.2967, 0.2884], ["O", 0.6987, 0.6365, 0.2959], ["O", 0.2508, 0.1917, 0.4059], ["O", 0.2236, 0.4221, 0.4226], ["Ti", 0.7383, 0.2609, 0.5901], ["O", 0.9127, 0.0168, 0.5881], ["Ti", 0.5629, 0.372, 0.6356], ["O", 0.556, 0.1907, 0.6263], ["O", 0.1908, 0.021, 0.8405], ["N", 0.4925, 0.2091, 0.432], ["Ti", 0.168, 0.4623, 0.3485], ["O", 0.608, 0.794, 0.7527], ["Ti", 0.3053, 0.1451, 0.4768], ["N", 0.3712, 0.8334, 0.8036], ["Ti", 0.5924, 0.408, 0.4333], ["N", 0.0511, 0.0849, 0.3418], ["O", 0.9649, 0.3158, 0.3666], ["O", 0.2966, 0.0587, 0.327], ["Sc", 0.329, 0.2706, 0.3208], ["O", 0.4936, 0.5126, 0.7669], ["N", 0.6687, 0.4839, 0.7037], ["O", 0.2128, 0.762, 0.5173], ["Sc", 0.4947, 0.6153, 0.5651], ["O", 0.8951, 0.4196, 0.7152], ["Ti", 0.8367, 0.5459, 0.7494], ["Ti", 0.5749, 0.1091, 0.468], ["O", 0.1692, 0.2852, 0.8819], ["Ti", 0.311, 0.7855, 0.3474], ["O", 0.8951, 0.0088, 0.4608], ["O", 0.0359, 0.0024, 0.7116], ["O", 0.148, 0.799, 0.375], ["O", 0.1464, 0.6061, 0.3062], ["O", 0.9147, 0.8261, 0.3803], ["O", 0.4518, 0.1858, 0.7467], ["Sc", 0.0348, 0.8797, 0.7852], ["O", 0.8312, 0.7124, 0.7607], ["Sc", 0.8663, 0.3732, 0.4389], ["N", 0.4264, 0.8779, 0.4182], ["Ti", 0.0222, 0.4297, 0.6543], ["O", 0.2855, 0.8974, 0.6228], ["O", 0.4223, 0.6192, 0.8675], ["Sc", 0.2604, 0.1121, 0.6983], ["O", 0.2873, 0.4382, 0.5685], ["Ti", 0.5428, 0.3666, 0.7785], ["Sc", 0.7946, 0.602, 0.5506], ["Ti", 0.0034, 0.1591, 0.7463], ["O", 0.7752, 0.8152, 0.6634], ["Ti", 0.777, 0.8058, 0.332], ["O", 0.2231, 0.1731, 0.2388], ["H", 0.2538, 0.1089, 0.226], ["H", 0.8747, 0.8373, 0.2218], ["H", 0.8191, 0.3924, 0.2452], ["H", 0.0567, 0.5964, 0.2957], ["H", 0.0469, 0.2888, 0.8423], ["H", 0.9113, 0.0227, 0.846], ["H", 0.2314, 0.3845, 0.8896], ["H", 0.4651, 0.5607, 0.8665]]}, "definitions": "The barrier for holes is the channel's valence edge less the insulator's, and that for electrons is the insulator's conduction edge less the channel's. By our own rule, the glass's valence edge passes over one filled level for every 20 anions, which in oxides usually puts it 0.2 to 0.7 eV under the highest, and with nitrogen can put it further. Its conduction edge passes over up to as many empty levels that are spread over fewer than ten atoms.", "run_times": ["r²SCAN and HSE06 on the channel in our DFT code, 2 runs (3 to 12 atoms): 8 to 30 s each on 16 vCPUs (AMD EPYC, Intel Xeon).", "melt, quench and vibrations of the glass with PET-MAD, 6 runs (102 atoms): 2,116 to 2,300 s each on 4 vCPUs (AMD EPYC).", "r²SCAN relaxation of the glass in our DFT code, 6 runs (102 atoms): 143 to 603 s each on 16 vCPUs (AMD EPYC, Intel Xeon).", "levels of the glass in our DFT code, once with HSE06 and twice with dielectric-dependent PBE0, 6 runs (102 atoms): 251 to 407 s each on 16 vCPUs (AMD EPYC, Intel Xeon).", "melt and quench of the film with PET-MAD, 16 runs (130 atoms): 1,699 to 2,487 s each on 4 vCPUs (AMD EPYC).", "relaxation of the sheet on the film with PET-MAD and D3, 16 runs (166 atoms): 475 to 849 s each on 4 vCPUs (AMD EPYC).", "r²SCAN+rVV10 relaxation of the stack in our DFT code, 16 runs (166 atoms): 68 to 219 s each on 16 vCPUs (AMD EPYC, Intel Xeon)."]}